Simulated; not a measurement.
{"formula": "PbTe", "space_group": "Fm-3m", "property": "quasiparticle band gap", "method": {"name": "G₀W₀ from r²SCAN, without phonons or spin–orbit coupling, but for the values that name the coupling", "program": "dft", "known_error": "In our tests on nine simple compounds of Tl, Pb or Bi, G₀W₀ from r²SCAN was 0.3 eV too wide on average with spin–orbit coupling."}, "notes": ["For the gap with spin–orbit coupling, each band edge is moved as the coupling moves it in r²SCAN.", "The DFT code gives the quasiparticle levels, and our own scripts extrapolate them in plane waves and k-points and interpolate them onto a denser mesh of k-points.", "The remaining notes are on the crystal's structure and ground state.", "The ground state's two gaps alone don't show whether spin–orbit coupling has inverted the bands."], "values": {"band_gap_eV": 1.24, "gap_type": "direct", "valence_top_at": "L", "conduction_bottom_at": "L", "least_direct_gap_eV": 1.24, "numerical_error_eV": 0.06, "quasiparticle_weight_at_valence_top": 0.77, "quasiparticle_weight_at_conduction_bottom": 0.79, "gap_between_the_same_states_in_r²SCAN_eV": 1.05, "gap_between_the_same_states_with_bare_exchange_eV": 4.8, "band_gap_with_spin_orbit_eV": 0.3, "least_direct_gap_with_spin_orbit_eV": 0.3}, "measured": ["The measured band gap is 0.19 eV, at 4 K, taken here to be of the form with space group Fm-3m (quoted by Romero et al., arXiv:0808.3152, 2008).", "A measured gap includes the effects of vibrations and of spin–orbit coupling, which usually narrow it, and an optical one is lower again by the exciton's binding. Where the gap is indirect, a value that isn't said to be direct or indirect may be the lowest direct gap.", "Measured: band gap 0.29 eV (bulk).", "Measured: band gap 0.3 eV (298 K).", "Measured: band gap 0.19 eV (rock salt, 4 K, earlier experiment).", "Measured: smallest direct gap 0.32 eV (rocksalt, 300 K).", "Measured: smallest direct gap 0.32 eV (rocksalt, 300 K, direct)."], "structure": {"cell": {"a": 6.492}, "sites": [["Pb", "4a", 0, 0, 0], ["Te", "4b", 0.5, 0.5, 0.5]], "relaxed_in": "r²SCAN+rVV10", "starting_structure": "a measured one from the Crystallography Open Database"}, "ground_state": {"method": "r²SCAN+rVV10", "program": "dft", "energy_above_hull_meV_per_atom": 0, "band_gap_eV": 1.02, "band_gap_with_spin_orbit_eV": 0.09, "magnetic_order": "none"}, "notes_on_the_results": {"notes": ["G₀W₀ starts from r²SCAN without rVV10, whose gap on this structure is 1.05 eV.", "On 216 k-points, with the screening and the empty bands cut off at 100 eV, G₀W₀'s gap is an unconverged 1.11 eV. Extrapolating the mesh, from 64 and 216 points, changes that by +0.02 eV. Extrapolating the basis, by runs with harder PAW files and cutoffs of up to 600 eV on a coarser mesh, changes it by +0.12 eV. The numerical error is about ±0.06 eV, mostly from the basis.", "With the coupling, r²SCAN's least direct gap is 0.10 eV. Its bands are taken not to be inverted, since the states on the gap's two sides don't exchange their weights on the elements."]}, "run_times": {"this_property": ["G₀W₀@r²SCAN quasiparticle energies with their ground state, 5 runs (2 atoms): from 3 s (2×2×2 k-mesh, 170 bands, 100 eV screening cutoff) to 2.3 min (2×2×2 k-mesh, 1,261 bands, 400 eV screening cutoff) on 4 vCPUs (Intel Xeon), summing to 3.9 min.", "G₀W₀@r²SCAN quasiparticle energies with their ground state (2 atoms, 2×2×2 k-mesh, 2,301 bands, 600 eV screening cutoff): 10 min on 16 vCPUs (Intel Xeon).", "r²SCAN+rVV10 single point with band energies (2 atoms, 5×5×5 k-mesh, bands at 17 k-points): 2 s on 4 vCPUs (Intel Xeon).", "r²SCAN single point, 2 runs (2 atoms): 1 s (5×5×5 k-mesh) and 2 s (8×8×8 k-mesh) on 4 vCPUs (Intel Xeon).", "r²SCAN single point with band energies, 3 runs (2 atoms, 5×5×5 k-mesh): from 1 s (bands at 13 k-points) to 8 s (bands at 7 k-points) on 4 vCPUs (Intel Xeon), summing to 11 s.", "r²SCAN+SOC single point with band energies, 2 runs (2 atoms, 5×5×5 k-mesh): 21 s (bands at 7 k-points) and 38 s (with a search for the band edges) on 4 vCPUs (Intel Xeon).", "Together these used 3.1 vCPU-hours."]}}